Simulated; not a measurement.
{"formula": "Ca4SnP", "space_group": "P4/mmm", "property": "electric field gradients and quadrupole couplings", "method": {"name": "r²SCAN", "program": "dft", "known_error": "In our tests on 74 crystals, 83 quadrupole couplings of various elements lay typically 10% from the measured ones, and within 25% four times in five, though small ones can be far off."}, "notes": ["The gradients are for atoms at rest. Vzz is the tensor's principal value of largest size. A coupling is the size of eQVzz/h, for the isotope's tabulated quadrupole moment Q (Stone, IAEA, INDC(NDS)-0833, 2021).", "Spin–orbit coupling is left out, which can move the gradients at and beside Sn. In our tests it moved some heavy elements' by next to nothing, and Bi's in Bi₂Se₃ by over half."], "caution": "Some of these results are doubtful; see the notes after them.", "values": {"sites": {"Ca": {"Vzz_1e21_V_per_m2": -1.16, "asymmetry": 0.53, "Vzz_axis": "at right angles to c", "isotope": "43Ca", "quadrupole_coupling_size_MHz": 1.14, "highest_NQR_line_MHz": 0.237}, "Sn": {"Vzz_1e21_V_per_m2": 2.55, "asymmetry": 0.0}, "P": {"Vzz_1e21_V_per_m2": -0.51, "asymmetry": 0.0}}}, "structure": {"cell": {"a": 5.075, "c": 7.186}, "sites": [["Ca", "4i", 0, 0.5, 0.2643], ["Sn", "1a", 0, 0, 0], ["P", "1d", 0.5, 0.5, 0.5]], "relaxed_in": "r²SCAN", "starting_structure": "a calculated one from the Alexandria database"}, "ground_state": {"method": "r²SCAN", "program": "dft", "energy_above_hull_meV_per_atom": 64, "magnetic_order": "none"}, "notes_on_the_results": {"notes": ["At Sn and P, a coarser mesh of k-points may change the gradient by up to a quarter, or by 0.04 × 10²¹ V/m² where it is small."]}, "run_times": {"this_property": ["r²SCAN single point with electric field gradients (6 atoms, 2,048 k-points): 11 s on 16 vCPUs (AMD EPYC).", "r²SCAN single point with electric field gradients (6 atoms, 972 k-points): 13 s on 4 vCPUs (AMD EPYC).", "Together these used 3.8 vCPU-minutes."]}}